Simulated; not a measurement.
{"formula": "Sc4FeIn3", "space_group": "P4/mmm", "property": "magnetocrystalline anisotropy and orbital moments", "method": {"name": "r²SCAN with spin–orbit coupling, in the projected form, by second variation, summed by tetrahedra", "program": "dft", "known_error": "On 20 ferromagnetic metals in our tests, given their measured structures and orders, it had the measured easy direction for 16 and the anisotropy constant within a factor of two for 10, but another order can reverse its sign. r²SCAN has no unique form for spins that can tilt. On 60 random magnets with small cells, in the DFT code but with smearing, older PAW data and coarser k-meshes, the spin–orbit part in its multicollinear form, which we trust less, differed from the projected form's by a median of 21%, and had the other sign for 6. In the projected form, second variation came within 10% of self-consistent runs for 56 of the 58 of those that had both."}, "notes": ["The anisotropy is for 0 K, and includes the dipolar energy. We haven't tested the orbital moments against measurements.", "An element's sites are numbered as they come in the structure.", "The remaining notes are on the crystal's structure and ground state.", "r²SCAN puts the magnetic metals Cr, Fe and Co too low in energy beside many of their compounds, so one that has been made can seem unstable, most of all where that element is among its competing phases.", "r²SCAN can give a metal moments that are too large, or that the real one lacks, and can choose the wrong order."], "structure": {"cell": {"a": 3.276, "c": 15.566}, "sites": [["Sc", "2g", 0, 0, 0.0977], ["Sc", "2g", 0, 0, 0.3654], ["Fe", "1c", 0.5, 0.5, 0], ["In", "1d", 0.5, 0.5, 0.5], ["In", "2h", 0.5, 0.5, 0.2321]], "relaxed_in": "r²SCAN", "starting_structure": "a calculated one from the Alexandria database"}, "values": {"anisotropy_constant_MJ_per_m3": -0.04, "anisotropy_energy_meV_per_magnetic_atom": -0.042, "easy_plane_at_right_angles_to": "c", "direction_is_clear_of_the_k_point_error": true, "orbital_moments_μB": {"spins along c": {"Sc1": -0.005, "Sc2": -0.006, "Fe": 0.047}, "spins along a": {"Sc1": -0.004, "Sc2": -0.006, "Fe": 0.056}}}, "ground_state": {"method": "r²SCAN", "program": "dft", "energy_above_hull_meV_per_atom": 42, "magnetic_order": "antiferromagnetic"}, "notes_on_the_results": {"notes": ["In the calculated order, spins are parallel out to 14.65 Å, and opposed in all of the Fe–Fe pairs at 15.57 Å and in all at 15.91 Å. The real crystal's pattern can be another.", "Spin–orbit coupling is added to the collinear state by second variation. In r²SCAN the spin moments within atomic spheres are Sc1 ±0.30, Sc2 ±0.33, Fe ±2.31 μB. The magnetic atoms are taken to be those of Fe.", "The spins lie in the plane at right angles to c. Along c they cost 0.042 meV per magnetic atom more, so K = −0.040 MJ/m³, to within about 0.005 from the k-points and how they are summed.", "In meV per magnetic atom, the energy along a less that along c is made of −0.0233 from spin–orbit coupling in second variation with smearing, +0.0104 from removing the smearing and −0.0292 from the dipolar fields between the atoms (without a sample's shape). Half the change in each element's spin–orbit energy is Sc −0.0026, Fe −0.0355, In +0.0133. That splits what two elements cause together equally between them, and would add up to the first part if second order were exact.", "Orbital moments are means over a site's atoms, projected on orthogonalised (Löwdin) atomic orbitals, in second variation, and positive where parallel to the atom's spin.", "The dipolar part is summed over the spin density of the run without spin–orbit coupling. It leaves out each atom's field on itself, taking an atom to be all the points that lie nearest to it. With touching spheres as the atoms, it would be −0.0278 meV per magnetic atom, in place of −0.0292.", "In its projected form, r²SCAN sees the spin density only along the direction that is being tested, so a tilt of the spins away from that direction has no exchange field.", "The finest k-mesh has 1,296 points. The directions' energies are summed on it by tetrahedra, which have no smearing but converge more slowly with the k-mesh. The density, the spin and orbital moments and the elements' shares have a Gaussian smearing of 0.1 eV. The PAW data and the cutoff, of 561 eV, are the defaults of the DFT code."]}, "run_times": {"this_property": ["r²SCAN single point (16 atoms, 162 k-points, spin-polarised): 46 s on 8 vCPUs (Intel Xeon).", "NumPy and SciPy, dipolar sum over the spin density: 11 s on 8 vCPUs (Intel Xeon).", "r²SCAN single point with force-theorem magnetic anisotropy, continued from the converged state, 2 runs (16 atoms, 162 k-points, spin-polarised): 2.8 min and 8.2 min (1,296-point k-mesh for the non-self-consistent bands) on 8 vCPUs (Intel Xeon).", "Together these used 96 vCPU-minutes."]}}